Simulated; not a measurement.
{"formula": "K2ZnCr4O14·2H2O", "space_group": "P-1", "property": "spin–orbit splittings at the band edges", "method": {"name": "r²SCAN with spin–orbit coupling", "program": "dft", "known_error": "In our tests on 11 semiconductors with no atom heavier than tellurium, r²SCAN's split-off energies were typically 5% under the measured ones (in Carrier and Wei, arXiv:cond-mat/0403409), while its gaps are usually too narrow, and its spin splittings have had only one test against measurement (Sakano et al., arXiv:1205.3005)."}, "notes": ["The bands, and so the gap, were made self-consistent with spin–orbit coupling, with no atom moved.", "The crystal has an inversion, which with time reversal keeps every level twofold, so no band's spins are split.", "Coordinates of k are in the reciprocal axes of the conventional cell.", "The remaining notes are on the crystal's structure and ground state.", "In a chromate or an alkali metal's vanadate, the gap in r²SCAN can be too wide, as four were by 15 to 23% in our tests."], "values": {"r²SCAN_gap_without_the_coupling_eV": 2.89, "r²SCAN_gap_with_the_coupling_eV": 2.89, "valence_top_at": "zone-boundary point k = (0.5, 0.5, 0.5)", "conduction_bottom_at": "zone-boundary point k = (0, 0, 0.5)", "valence_spin_splitting_meV": 0, "valence_spin_splitting_coefficient_α_eV_Å": 0, "conduction_spin_splitting_meV": 0, "conduction_spin_splitting_coefficient_α_eV_Å": 0}, "structure": {"cell": {"a": 6.731, "b": 7.709, "c": 7.868, "alpha": 88.41, "beta": 80.95, "gamma": 64.11}, "sites": [["K", "2i", 0.2953, 0.2568, 0.3266], ["Zn", "1a", 0, 0, 0], ["Cr", "2i", 0.2552, 0.7972, 0.3388], ["Cr", "2i", 0.2776, 0.4964, 0.8408], ["O", "2i", 0.0291, 0.788, 0.4264], ["O", "2i", 0.151, 0.478, 0.6924], ["O", "2i", 0.166, 0.7132, 0.9259], ["O", "2i", 0.2045, 0.9516, 0.1863], ["O", "2i", 0.2426, 0.0475, 0.8323], ["O", "2i", 0.2815, 0.3407, 0.9831], ["O", "2i", 0.37, 0.8565, 0.4748], ["O", "2i", 0.4418, 0.5628, 0.2516], ["H", "2i", 0.1813, 0.0995, 0.7276], ["H", "2i", 0.2595, 0.1525, 0.8872]], "relaxed_in": "r²SCAN", "starting_structure": "a measured one from the Crystallography Open Database"}, "ground_state": {"method": "r²SCAN", "program": "dft", "energy_above_hull_meV_per_atom": 0, "magnetic_order": "none"}, "notes_on_the_results": {"notes": ["Without the coupling, neither edge is a threefold level that lies clear of the other bands, so no split-off energy is given."]}, "run_times": {"this_property": ["r²SCAN+SOC single point with band energies (27 atoms, 36 k-points, with a search for the band edges over many further k-points): 28 s on 16 vCPUs (AMD EPYC)."]}}